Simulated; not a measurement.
{"formula": "Ba2LaMoO6", "space_group": "P2_1/c", "property": "a calculation that gave no result", "of": {"calculation": "magnetocrystalline anisotropy", "settings": {"functional": "r2SCAN", "self-consistent": false}}, "method": {"name": "magnetocrystalline anisotropy, for the crystal as relaxed in r²SCAN+U (U = 2.7 eV on Mo)", "program": "dft"}, "notes": ["The remaining notes are on the crystal's structure and ground state.", "The gap in r²SCAN+U may be too narrow, but a U on Mo or W can also open a gap in a crystal that is really a metal.", "r²SCAN+U can choose the wrong magnetic order, or give one to a crystal that really has none.", "A U can give moments to a compound with one d electron that really has none, as it does the metal SrVO₃, and VO₂, whose ions really pair."], "structure": {"cell": {"a": 6.107, "b": 6.054, "c": 10.586, "beta": 125.17}, "sites": [["Ba", "4e", 0.2518, 0.0155, 0.7494], ["La", "2a", 0, 0, 0], ["Mo", "2d", 0.5, 0, 0.5], ["O", "4e", 0.2113, 0.0076, 0.2703], ["O", "4e", 0.2775, 0.7065, 0.032], ["O", "4e", 0.3361, 0.246, 0.5307]], "relaxed_in": "r²SCAN+U (U = 2.7 eV on Mo)", "starting_structure": "a calculated one from the Alexandria database"}, "ground_state": {"method": "r²SCAN+U", "program": "dft", "energy_above_hull_meV_per_atom": 19, "magnetic_order": "ferromagnetic"}, "notes_on_the_results": {"notes": ["The anisotropy is not settled, since r²SCAN loses the gap that the crystal has in its ground state; and since the spins' response to spin–orbit coupling could not be solved in second variation. The finest k-mesh has 108 points, with a smearing of 0.1 eV."]}, "run_times": {"this_calculation": ["r²SCAN single point with force-theorem magnetic anisotropy, stopped by an error (20 atoms, 75 k-points, spin-polarised): 54 s on 16 vCPUs (AMD EPYC).", "r²SCAN single point, 2 runs (20 atoms, spin-polarised): 30 s (75 k-points) and 32 s (108 k-points) on 16 vCPUs (AMD EPYC).", "pymatgen, Ewald sums of magnetic dipoles: 1 s on 4 vCPUs (Intel Xeon).", "Together these used 31 vCPU-minutes."]}}